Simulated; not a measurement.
{"formula": "AgVS2", "space_group": "P6_3/mmc", "property": "relaxed structure and formation energy", "method": {"name": "r²SCAN", "program": "dft", "known_error": "On magnetic metals in our tests, it missed measured formation enthalpies by 0.08 eV per atom and volumes by 2% on average. Its competing phases and elements may have used any of our builds. Put on one zero, their energies agreed within 0.13 meV per atom in nine of ten, but about one magnetic run in fifty ended in another state."}, "notes": ["A learned potential took the relaxation's first steps, and DFT finished it. No distortion of lower symmetry was looked for, except any that an order of spins or orbitals brings, so the crystal may be unstable against one.", "The hull is built from a list of measured and predicted phases of these elements, in the same method. Most of those were relaxed by a learned potential and then loosely by DFT, which in a few left the potential's cell as it was.", "In our tests the cohesive energies of 22 transition metals missed by 0.4 eV per atom on average, and a compound carries its elements' errors in proportion.", "The formation energy is relative to fcc Ag, bcc V and orthorhombic S₈.", "r²SCAN can give a metal moments that are too large, or that the real one lacks, and can choose the wrong order."], "caution": "Some of these results are doubtful; see the notes after them.", "structure": {"cell": {"a": 3.246, "c": 15.316}, "sites": [["Ag", "2a", 0, 0, 0], ["V", "2c", "1/3", "2/3", 0.25], ["S", "4e", 0, 0, 0.1565]], "relaxed_in": "r²SCAN", "before_relaxation": {"source": "a calculated one, made by putting other elements into a structure from the Materials Project or the Crystallography Open Database and relaxing it with the learned potential PET-OMat", "space_group": "P6_3/mmc", "cell": {"a": 3.22, "c": 15.452}, "sites": [["Ag", "2a", 0, 0, 0], ["V", "2c", "1/3", "2/3", 0.25], ["S", "4e", 0, 0, 0.1569]]}}, "values": {"formation_energy_eV_per_atom": -0.813, "energy_above_hull_meV_per_atom": 6, "cohesive_energy_eV_per_atom": 4.18, "band_gap_eV": 0.0, "states_at_fermi_level_per_eV_per_atom": 0.04, "unenhanced_sommerfeld_coefficient_mJ_per_K2_per_mol_of_atoms": 0.08, "density_g_per_cm3": 5.3, "volume_Å3_per_atom": 17.47, "magnetic_order": "antiferromagnetic", "kind_of_order_is_decided_in_this_method": true, "net_moment_μB_per_formula_unit": 0.0, "dimensions_of_bonding": 3, "is_polar": false, "nearest_neighbours_Å": {"V–S": 2.36, "Ag–S": 2.4}, "neighbours": {"Ag": "2 S at 2.40 Å (180° apart)", "V": "6 S at 2.36 Å and 6 V at 3.25 Å [VS₆ trigonal prism]", "S": "3 V at 2.36 Å and 1 Ag at 2.40 Å"}, "shortest_distances_of_other_pairs_Å": {"Ag–Ag": 3.25}, "lowest_mixture_of_other_formulas": [{"formula": "V5S8", "space_group": "C2/m", "share_of_atoms": 0.406, "formation_energy_eV_per_atom": -1.2, "structure_is_from": "the Materials Project"}, {"formula": "Ag2S", "space_group": "Cmcm", "share_of_atoms": 0.375, "formation_energy_eV_per_atom": -0.125, "structure_is_from": "the Materials Project"}, {"formula": "V3S4", "space_group": "C2/m", "share_of_atoms": 0.219, "formation_energy_eV_per_atom": -1.304, "structure_is_from": "the Materials Project"}], "energy_above_that_mixture_meV_per_atom": 6}, "notes_on_the_results": {"notes": ["The states at the Fermi level are averaged over about 0.1 eV. Its bands overlap so little that this average may be what gives it most of them, so they and the Sommerfeld coefficient are only rough.", "Through its 6 S, V shares edges with 6 V. That count leaves out Ag.", "Learned potentials relaxed some other structures of this formula and put them higher, and DFT didn't calculate them, so one may still be lower. The nearest is in space group R3m, and is estimated to lie about 25 meV per atom higher.", "The relaxed crystal is itself among the listed phases, one built by analogy.", "In its magnetic order, a distortion strains the crystal by up to 0.4% and shifts atoms by up to 0.06 Å, which is averaged out in the structure that is given.", "Any gap is under 0.05 eV, as the valence and conduction bands touch or nearly do. They are at most 0.02 eV apart.", "Its bands, in r²SCAN, touch or overlap only slightly, and that functional can close a real gap."]}, "run_times": {"relaxation_and_ground_state": ["r²SCAN single point, 11 runs: from 6 s (8 atoms, 363 k-points, light settings) to 19 s (16 atoms, 216 k-points, light settings) on 4 vCPUs (AMD EPYC), summing to 1.9 min.", "r²SCAN single point, 6 runs (spin-polarised): from 11 s (16 atoms, 242 k-points, light settings) to 42 s (32 atoms, 108 k-points, light settings) on 16 vCPUs (AMD EPYC), summing to 2.2 min.", "r²SCAN relaxation, 4 runs (8 atoms): from 11 s (162 k-points, 6 steps) to 11 s (432 k-points, 2 steps) on 4 vCPUs (AMD EPYC), summing to 44 s.", "r²SCAN relaxation (16 atoms, 144 k-points, spin-polarised, 7 steps): 25 s on 16 vCPUs (AMD EPYC).", "r²SCAN single point with band energies, 2 runs (16 atoms, 512 k-points, spin-polarised): 26 s (bands at 14 k-points) and 64 s (bands at 176 k-points) on 16 vCPUs (AMD EPYC).", "Together these used 77 vCPU-minutes."]}}